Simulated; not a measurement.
{"formula": "SrFeAlO4", "space_group": "I-4", "property": "refractive index and optical absorption", "method": {"name": "r²SCAN+U by independent particles, moved to HSE06's gap, without excitons, local fields, phonons or spin–orbit coupling", "program": "our DFT code", "known_error": "We have no test on magnets, and in our tests on 54 other crystals with direct gaps over 1.2 eV, it missed the refractive index measured below the gap by 3% on average."}, "notes": ["In a magnet one shift for all transitions is crude, and those within an ion's own shell, which colour many such crystals, are missing.", "The onsets share the error of HSE06's gap. In our tests on 44 magnetic insulators of 3d metals, HSE06 missed the measured gap, mostly an edge of absorption, by 0.7 eV on average, and was usually too wide.", "The remaining notes are on the crystal's structure and ground state.", "In our tests on oxides, the gap in r²SCAN with a U missed measured ones by 0.5 eV on average, and was about as often too wide as too narrow.", "r²SCAN+U can choose the wrong magnetic order, or give one to a crystal that really has none."], "caution": "Some of these results are doubtful; see the notes after them.", "values": {"refractive_index_at_long_wavelengths": 1.74, "electronic_permittivity": 3.03, "refractive_index_at_589_nm": 1.77, "refractive_index_at_589_nm_by_polarisation": {"across c": 1.8, "along c": 1.73}, "birefringence_at_long_wavelengths": 0.065, "birefringence_at_589_nm": 0.072, "abbe_number": 31, "onset_of_direct_absorption_at_1_per_μm_eV": 4.35, "onset_above_band_gap_eV": 0.01, "onset_of_direct_absorption_at_10_per_μm_eV": 5.2, "direct_absorption_at_589_nm_per_μm": 0, "efficiency_of_an_ideal_solar_cell_0.5_μm_thick_by_direct_absorption_percent": 0.0}, "structure": {"cell": {"a": 5.365, "c": 7.281}, "sites": [["Sr", "2a", 0, 0, 0], ["Fe", "2c", 0, 0.5, 0.25], ["Al", "2b", 0, 0, 0.5], ["O", "8g", 0.152, 0.2333, 0.3708]], "relaxed_in": "r²SCAN+U (U = 2.5 eV on Fe)", "starting_structure": "a calculated one from the Alexandria database"}, "ground_state": {"method": "r²SCAN+U", "program": "our DFT code", "energy_above_hull_meV_per_atom": 108, "magnetic_order": "antiferromagnetic"}, "repeats": [{"of": "an absorption spectrum", "report": ["Optical spectrum by independent particles, in VASP with r²SCAN+U, on the structure that r²SCAN+U relaxed in our DFT code, without excitons, local fields, phonons or spin–orbit coupling. It takes from our DFT code what the highest bands add to ε₁. VASP's own direct gap at our DFT code's k-point is 3.31 eV, against 3.21 in our DFT code. VASP's spectrum is moved to the first run's gaps in HSE06, which weren't repeated here.", "It gives: Kane energy of the transition across the least direct gap, 0.06 eV; photon energy at which absorption reaches 1 per μm, 4.36 eV; height of the onset of absorption above the band gap, 0.01 eV; absorption coefficient at 589 nm, 0.00 per μm; spread of the onset of absorption between polarisations, 0.02 eV; refractive index at 589 nm, 1.78; birefringence at 589 nm, 0.069; electronic permittivity by independent particles, 3.05; Abbe number, 31.5; long-wave birefringence by independent particles, 0.062; limiting solar efficiency of a film 500 nm thick, 0.0%.", "The order of its spins splits polarisations that the printed crystal makes alike, so we don't rely on its spread of the onsets."]}], "notes_on_the_results": {"notes": ["Every transition is moved up by 1.13 eV, which makes the least direct gap 4.35 eV, as in HSE06. That is also its band gap, to within 0.02 eV.", "The transition across r²SCAN+U's least direct gap is weak: its Kane energy 2|p|²/m is 0.05 eV, as a mean over polarisations (0.00 across c and 0.14 along c). The first transition at that point whose mean Kane energy is 1 eV or more lies 1.82 eV higher.", "The polarisations' onsets lie close together: their spread, from where one reaches 1 per μm to where all do, is 0.01 eV.", "Up to 11 eV, the mean ε₂, smoothed by 0.1 eV, has peaks of 0.42 at 4.7 eV, 2.8 at 6.3 eV and 3.2 at 10.0 eV.", "The order of its spins splits polarisations that the given structure makes alike, so the spread of the onsets is unsure, and the birefringence may owe something to that order."]}, "run_times": {"this_property": ["Our DFT code, HSE06 single point with band energies (14 atoms, 30 k-points, bands at 7 k-points, spin-polarised): 37 s on 16 vCPUs (AMD EPYC).", "Our DFT code, r²SCAN+U single point with independent-particle optics (14 atoms, 192 k-points, 96-point k-mesh for the optics, 118 bands, k·p interpolation between the k-points, spin-polarised): 55 s on 16 vCPUs (AMD EPYC).", "Our DFT code, r²SCAN+U single point with independent-particle optics (14 atoms, 192 k-points, 1 k-point for the optics, 43 empty bands, spin-polarised): 28 s on 16 vCPUs (AMD EPYC).", "Together these used 32 vCPU-minutes."]}}